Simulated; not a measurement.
{"formula": "Ca2SeF2", "space_group": "I4/mmm", "property": "orbital make-up of the electronic states", "method": {"name": "r²SCAN, with Löwdin's projections of the states", "program": "our DFT code", "known_error": "In our tests on 61 crystals, our DFT code and VASP agreed within 0.05 eV on a centre and 1 point on a share nine times in ten, but another choice of orbitals often changes a share by 10 to 60% of itself, and typically moves a centre by 0.1 eV, or by 0.3 for an early metal's d and 0.7 for a metal's p."}, "notes": ["Our DFT code projects the states on free atoms' orbitals, made orthogonal by Löwdin's method, and our own script averages over energy, so counts and shares are approximate.", "A shell's centre is the mean energy of the middle 80% of its filled states, over all its element's atoms, and its marks are the means around their 10% and 90% points. Its count includes its share of the bonds, so a formally empty shell has one too.", "What a shell has below the lowest energy that is counted, as in the 2s bands of N, O and F, is left out, so its count can be short.", "Energies are from the valence-band top, and states are counted down to −12 eV. A shell may have gaps between its marks, so its centre is a mean and needn't be a level. Weight in a distant band can pull a mark far out, and the centre too.", "The shares of the highest filled and the lowest empty state are means over any states that are degenerate with them. Those within 0.3 eV can differ, since a flatter band nearby can outweigh that state.", "The rest of the states lies in shells that aren't named, such as most elements' outer s, or in no orbital, as between the atoms. Most metals' empty p shells aren't projected on, so their neighbours' counts and shares take in part of that weight.", "The empty d shell of Ca is projected on for the shares, and not for the counts.", "The d shell of Ca is wide enough to take in part of the neighbours' states, so its weight in the filled states can be too high.", "These states are calculated without spin–orbit coupling, which would split Se 4p.", "The remaining notes are on the crystal's structure and ground state.", "The gap in r²SCAN is typically 20 to 30% too narrow, by our tests."], "structure": {"cell": {"a": 3.787, "c": 12.185}, "sites": [["Ca", "4e", 0, 0, 0.3587], ["Se", "2a", 0, 0, 0], ["F", "4d", 0, 0.5, 0.25]], "relaxed_in": "r²SCAN", "starting_structure": "a calculated one from the Alexandria database"}, "values": {"filled_shells": {"Se 4p": {"electrons_per_atom": 5.4, "centre_eV": -1.56, "lower_mark_eV": -2.7, "upper_mark_eV": -0.4}, "F 2p": {"electrons_per_atom": 5.8, "centre_eV": -5.82, "lower_mark_eV": -6.6, "upper_mark_eV": -4.9}}, "shares_within_0.3_eV_of_the_valence_band_top_percent": {"Se 4p": 87, "Ca 3d": 11, "F 2p": 1, "the rest": 1}, "shares_within_0.3_eV_of_the_conduction_band_bottom_percent": {"Ca 3d": 65, "F 2p": 2, "the rest": 32}, "shares_of_the_highest_filled_state_percent": {"Se 4p": 87, "Ca 3d": 12, "F 2p": 1}, "shares_of_the_lowest_empty_state_percent": {"Ca 3d": 72, "F 2p": 2, "the rest": 26}}, "ground_state": {"method": "r²SCAN", "program": "our DFT code", "energy_above_hull_meV_per_atom": 66, "magnetic_order": "none"}, "run_times": {"this_property": ["Our DFT code, r²SCAN single point with density of states, 2 runs (5 atoms, 7×7×7 k-mesh, 15×15×15 k-mesh for the density of states): 17 to 18 s each on 4 vCPUs (AMD EPYC).", "Of these, the runs added for the analysis of the shells (methods run: r²SCAN) used 68 vCPU-seconds.", "Of these, the runs added for the analysis of the band edges (methods run: r²SCAN) used 72 vCPU-seconds.", "A calculation may also rest on runs that weren't added for it."]}}